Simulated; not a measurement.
{"formula": "ScMn2GeC", "space_group": "Cmcm", "property": "orbital make-up of the electronic states", "method": {"name": "r²SCAN, with Löwdin's projections of the states", "program": "our DFT code", "known_error": "In our tests on 61 crystals, our DFT code and VASP agreed within 0.05 eV on a centre and 1 point on a share nine times in ten, but another choice of orbitals often changes a share by 10 to 60% of itself, and typically moves a centre by 0.1 eV, or by 0.3 for an early metal's d and 0.7 for a metal's p."}, "notes": ["Our DFT code projects the states on free atoms' orbitals, made orthogonal by Löwdin's method, and our own script averages over energy, so counts and shares are approximate.", "A shell's centre is the mean energy of the middle 80% of its filled states, over all its element's atoms, and its marks are the means around their 10% and 90% points. Its count includes its share of the bonds, so a formally empty shell has one too.", "Energies are from the Fermi level, and states are counted down to −12 eV, or −17 for Sc 3d, Ge 4s, Ge 4p and C 2p. A shell may have gaps between its marks, so its centre is a mean and needn't be a level. Weight in a distant band can pull a mark far out, and the centre too.", "Densities of states are of both spins, and are converged to about 5%, except beside narrow peaks and in dips. Those at the Fermi level are averaged over about 0.1 eV, so beside a steep edge they take in its tail.", "The rest of the states lies in shells that aren't named, such as most elements' outer s, or in no orbital, as between the atoms. Most metals' empty p shells aren't projected on, so their neighbours' counts and shares take in part of that weight.", "The d shell of Sc is wide enough to take in part of the neighbours' states, so its weight in the filled states and at the Fermi level can be too high.", "The remaining notes are on the crystal's structure and ground state.", "r²SCAN can give a metal moments that are too large, or that the real one lacks, and can choose the wrong order."], "structure": {"cell": {"a": 3.294, "b": 11.737, "c": 7.133}, "sites": [["Sc", "4c", 0, 0.4746, 0.25], ["Mn", "8f", 0, 0.1548, 0.0494], ["Ge", "4c", 0, 0.75, 0.25], ["C", "4a", 0, 0, 0]], "relaxed_in": "r²SCAN", "starting_structure": "a calculated one from the Alexandria database"}, "values": {"filled_shells": {"Sc 3d": {"electrons_per_atom": 1.8, "centre_eV": -2.39, "lower_mark_eV": null, "upper_mark_eV": -0.4}, "Mn 3d": {"electrons_per_atom": 5.8, "centre_eV": -2.38, "lower_mark_eV": -4.4, "upper_mark_eV": -0.6}, "Ge 4s": {"electrons_per_atom": 1.5, "centre_eV": -9.33, "lower_mark_eV": -10.6, "upper_mark_eV": -5.5}, "Ge 4p": {"electrons_per_atom": 3.2, "centre_eV": -3.47, "lower_mark_eV": -5.4, "upper_mark_eV": -1.3}, "C 2p": {"electrons_per_atom": 3.4, "centre_eV": -3.26, "lower_mark_eV": -4.8, "upper_mark_eV": -1.0}}, "states_at_the_fermi_level_per_eV_per_atom": 0.36, "mean_states_per_eV_per_atom_in_ranges_from_the_fermi_level": {"−1.5 to 0 eV": 0.77, "−0.3 to 0 eV": 0.5, "0 to 0.3 eV": 0.31, "0 to 1.5 eV": 0.49}, "shares_at_the_fermi_level_percent": {"Mn 3d": 60, "Sc 3d": 13, "C 2p": 10, "Ge 4p": 9, "Ge 4s": 1, "the rest": 7}, "states_at_the_fermi_level_per_eV_per_atom_of_its_element": {"Sc 3d": 0.23, "Mn 3d": 0.54, "Ge 4s": 0.018, "Ge 4p": 0.17, "C 2p": 0.18}}, "ground_state": {"method": "r²SCAN", "program": "our DFT code", "energy_above_hull_meV_per_atom": 94, "magnetic_order": "antiferromagnetic"}, "notes_on_the_results": {"notes": ["Part of Sc 3d lies far down, among the s bands, which pull its lower mark down to −7.7 eV, so that isn't given as a value.", "Within 1.5 eV of the Fermi level the density of states, per eV and atom and averaged over about 0.1 eV, is highest (1.14) at +1.25 eV. Within 1.5 eV of the Fermi level it is lowest (0.25) at +0.35 eV."]}, "run_times": {"this_property": ["Our DFT code, r²SCAN single point with density of states (20 atoms, 165 k-points, 1,080-point k-mesh for the density of states, spin-polarised): 2.0 min on 16 vCPUs (AMD EPYC)."]}}